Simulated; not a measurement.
{"formula": "Ba2Ti4O9F2", "space_group": "C2/m", "property": "point defect", "of": {"defect": "S on F's site"}, "method": {"name": "r²SCAN supercell at one k-point, searched from several starting structures in PBEsol, relaxed in VASP, given its energies by single points in our DFT code, corrected for its size, and set against HSE06's band edges", "program": "VASP 6.6.1 for the supercells' structures, with our DFT code for their energies, our DFT code for the band edges and the permittivity, and pydefect 0.10.1 for the correction", "known_error": "Twenty-four acceptors' levels were 0.26 eV from measured ones on average, and mostly too deep; formation energies were 0.5 eV off for Schottky and Frenkel pairs, nearly all in halides, and a like calculation of neutral oxygen vacancies was 0.8 eV off. All those tests but the oxygen vacancies' had VASP's energies for the supercells, and not our DFT code's. The cells weren't relaxed again in our DFT code, which would usually change the energies only slightly. A capture's relaxation and emission peak are more sensitive to that."}, "notes": ["Charges from +3 to −1 were calculated, in a supercell of 85 atoms whose images lie 10.4 Å apart. There, at one mean-value k-point, away from Γ, VASP relaxed 15 defect structures with PBEsol, and then, with r²SCAN, the best at each charge that the defect held. A relaxation stops, often at its first step in the second functional, once it is predicted to gain under 4 meV more in the first or 8 meV in the second, and that gain is counted. One that runs out of steps may have up to 50 meV left. The size correction (after Kumagai and Oba) uses a static permittivity of 23 to 61 by axis.", "No charge more positive than +3 was calculated, though it may reach one, so a level may be missing, and the formation energy too high. Only the nearest neighbours are listed, so longer bonds may be left out. In such a compound of Ti, HSE06's gap may be too wide as well as too narrow, and the levels' depths err with it. The edges' error also passes into the formation energies of charged states, and of those with a shallow or localised carrier.", "The remaining notes are on the crystal's structure and ground state.", "The gap in r²SCAN is typically 20 to 30% too narrow, by our tests."], "values": {"host_band_gap_eV": 4.11, "stable_charges": [3, 1, -1], "further_charges_may_be_stable": true, "transition_levels": [{"charges": "+3/+1", "above_valence_band_eV": 2.43, "below_conduction_band_eV": 1.69}, {"charges": "+1/-1", "above_valence_band_eV": 2.64, "below_conduction_band_eV": 1.48}], "formation_energy_with_fermi_level_at_valence_band_top_eV": {"+3": null, "+2": -1.94, "+1": 0.25, "0": 3.22, "-1": 5.53}, "formation_energy_with_fermi_level_in_mid_gap_eV": null, "growth_for_these_energies": {"favours_the_defect": "most", "chemical_potentials_from_elements_at_0_K_eV": {"S": -0.09, "F": -3.82}, "in_equilibrium_with": ["solid BaF₂ from the Materials Project", "solid BaSF"]}, "capture_of_a_carrier": {"charge_before": -1, "captures": "hole", "zero_phonon_line_eV": 2.3, "relaxation_energy_eV": 0.9, "mean_phonon_energy_meV": 58, "huang_rhys_factor": 15.6, "classical_barrier_to_nonradiative_capture_eV": 0.55, "emission_peak_if_radiative_eV": 1.4, "emission_width_at_300_K_eV": 0.6}}, "structure": {"cell": {"a": 14.779, "b": 3.906, "c": 10.372, "beta": 133.64}, "sites": [["Ba", "4i", 0.4267, 0, 0.1461], ["Ti", "4i", 0.1182, 0, 0.5467], ["Ti", "4i", 0.1665, 0, 0.2333], ["O", "2a", 0, 0, 0], ["O", "4i", 0.0618, 0, 0.6602], ["O", "4i", 0.1194, 0, 0.35], ["O", "4i", 0.3045, 0, 0.7565], ["O", "4i", 0.3536, 0, 0.4359], ["F", "4i", 0.2154, 0, 0.0759]], "relaxed_in": "r²SCAN", "starting_structure": "a guess, made by putting other elements into another crystal's structure, and relaxing or resizing it with learned potentials"}, "ground_state": {"method": "r²SCAN", "program": "our DFT code", "energy_above_hull_meV_per_atom": 2, "magnetic_order": "none"}, "notes_on_the_results": {"notes": ["Aligned by the mean electrostatic potential, HSE06's valence-band top lies 0.70 eV below r²SCAN's, and its conduction-band bottom 0.52 eV above r²SCAN's, whose gap is 2.90 eV with the supercell's settings. Unless it is said below, a deep level stays put while those edges move, so its depth changes by that edge's shift.", "The formation energies and levels are from single points in our DFT code with r²SCAN, at the same k-point, on the structures that VASP relaxed: the perfect cell's and the defect's at charges of +3, +2, +1, 0 and −1. The elements' energies are our DFT code's too, as the chemical potentials are. The structures, the spins, the orbitals that decide which states count and the relaxation that follows a capture are VASP's. So are r²SCAN's own gap and band edges above, and the energy by which the perfect crystal traps a carrier, which therefore compares only roughly with the energies here.", "The level (+3/+1) takes more than one electron at once (negative U), and there the charge +2 lies 0.24 eV higher. The level (+1/−1) takes more than one electron at once (negative U), and there the charge 0 lies 0.33 eV higher.", "At a charge of −1, it has 1 Ti at 2.24 Å and 3 Ba at 2.84 to 2.87 Å, where F had 1 Ti at 2.19 Å and 3 Ba at 2.62 to 2.67 Å. At a charge of +1, it has 1 O at 1.66 Å and 1 Ba at 2.84 Å, where F had 1 Ti at 2.19 Å and 3 Ba at 2.62 to 2.67 Å (of which 2 Ba are now 2.93 to 3.21 Å away and 1 Ti is now 2.44 Å away), and lies 0.6 Å off the site, and one O atom has moved 0.8 Å towards the defect's site. At a charge of +3, it has 2 O at 1.57 to 1.64 Å and 1 Ba at 2.86 Å, where F had 1 Ti at 2.19 Å and 3 Ba at 2.62 to 2.67 Å (of which 2 Ba are now 3.41 to 3.70 Å away and 1 Ti is now 2.51 Å away), and lies 1.2 Å off the site.", "These energies put the crystal 2 meV per atom above its competing phases of other formulas, which is within the functional's error, so it is taken as level with them, which narrows the chemical potentials' range or fixes them.", "At a charge of −1 the defect can capture a hole from the valence-band top, which frees 2.30 eV. The atoms then move, by 2.6 amu^½ Å in mass-weighted distance, and give 0.90 eV to phonons, so the emission peaks at 1.40 eV. Of that relaxation, 0.34 eV is the correction for the cell's size, mostly for the ions' polarisation beyond it. The motion and its forces are only those within the cell. By the forces that set off that motion, the phonons' mean energy is 58 meV, and so the Huang–Rhys factor is 16. That makes the band 0.54 eV wide at half its height in the cold, and 0.60 eV at 300 K. The two states' parabolas cross 0.55 eV up, which is the classical barrier to capture without light. Any error in HSE06's gap passes into these energies. This capture is at the level (0/−1), 2.30 eV above the valence-band top and 1.81 eV below the conduction-band bottom. That isn't among the levels above, since the state at a charge of 0 misses being stable by 0.33 eV where it comes nearest. In that state, with one unpaired electron and 67% of the atoms' spin on one S, it has 1 Ti at 2.42 Å, 1 O at 2.65 Å and 3 Ba at 2.82 to 2.92 Å, where F had 1 Ti at 2.19 Å, 3 Ba at 2.62 to 2.67 Å and 1 O at 2.75 Å, and lies 0.3 Å off the site. Stiff modes rule the phonons' mean energy, so the Huang–Rhys factor is a lower bound. The hole is taken from its band's edge, though by this method it first traps itself in this crystal, by 0.68 eV, which would lower the zero-phonon line by as much. In our tests in GaN, this method's emission peaks were 0.15 to 0.9 eV too low.", "F₂ and O₂ are taken as no richer than at 1000 K and 1 bar, and all else is at 0 K. With the Fermi level near enough to the valence-band top its energy is below zero, so it would form until it had pushed the Fermi level back.", "With two or more holes, this defect may have a lower structure than the search found, since the atoms around it can then bond or move in more ways than were tried. So the values that this is likeliest to change aren't given, and the others are for the structures that were found."]}, "run_times": {"this_property": ["Our DFT code, r²SCAN single point (17 atoms, 48 k-points): 12 s on 4 vCPUs (Intel Xeon).", "Our DFT code, HSE06 single point with band energies (17 atoms, 60 k-points, bands at 6 k-points): 3.1 min on 16 vCPUs (Intel Xeon).", "Our DFT code, r²SCAN single point with band energies (17 atoms, 81 k-points, bands at 4 k-points): 19 s on 4 vCPUs (AMD EPYC).", "Our DFT code, r²SCAN DFPT Γ-point phonons, permittivity and Born charges with their ground state (17 atoms, 48 k-points, further k-points of its own for the field's response): 38 s on 16 vCPUs (Intel Xeon).", "pydefect, finite-size charge corrections, 17 runs: 2 to 3 s each on 4 vCPUs, summing to 45 s.", "Our DFT code, r²SCAN single point, 6 runs (85 atoms, 1 k-point): from 29 s to 3.1 min (spin-polarised) on 4 vCPUs (Intel Xeon), summing to 12 min.", "Its runs, timed or not, include those on the perfect crystal, and any on an element, but not those behind its hull of competing phases."]}}